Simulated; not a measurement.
{"formula": "BaPdGe2", "space_group": "Pmmn", "property": "plasma frequency and Fermi velocity", "method": {"name": "r²SCAN", "program": "The DFT code and BoltzTraP2 26.3.1", "known_error": "In our tests on 28 metals, its plasma frequencies missed the measured ones by 13% in the median and were mostly too high, most of all in the magnets Fe and FeSn, at 1.7 and 2.6 times the measured."}, "notes": ["BoltzTraP2 interpolated the bands from 1211 irreducible k-points. The sums over the Fermi surface are at 300 K, without spin–orbit coupling. The plasma frequency is Drude's, unscreened. All electrons are taken to have one mean free path λ, which isn't calculated. Correlations that make electrons heavier are left out."], "structure": {"origin_choice": 2, "cell": {"a": 4.303, "b": 6.953, "c": 6.481}, "sites": [["Ba", "2a", 0.25, 0.25, 0.1302], ["Pd", "2b", 0.25, 0.75, 0.4151], ["Ge", "4e", 0.25, 0.0528, 0.6469]], "relaxed_in": "r²SCAN", "starting_structure": "a calculated one from the Alexandria database"}, "values": {"plasma_frequency_eV": 3.94, "rms_fermi_velocity_1e5_m_per_s": 7.04, "resistivity_times_mean_free_path_1e-16_ohm_m2": 23.3, "lowest_plasma_frequency_eV": 1.24, "highest_plasma_frequency_eV": 5.03, "resistivity_times_mean_free_path_along_best_axis_1e-16_ohm_m2": 14.8, "resistivity_times_mean_free_path_along_worst_axis_1e-16_ohm_m2": 176}, "ground_state": {"method": "r²SCAN", "program": "dft", "energy_above_hull_meV_per_atom": 17, "magnetic_order": "none"}, "notes_on_the_results": {"notes": ["The plasma frequency is 5.03 eV along a, 4.45 along b and 1.24 along c, with a root mean square of 3.94. On their own k-mesh, these sums have 0.29 states per eV and atom at the Fermi level.", "The resistivity times λ is 14.8 × 10⁻¹⁶ Ω m² along a, 18.0 along b and 176 along c, with a harmonic mean of 23.3."]}, "run_times": {"this_property": ["r²SCAN single point with band energies (8 atoms, 224 k-points, bands at 81 k-points): 29 s on 4 vCPUs (AMD EPYC).", "r²SCAN single point with band energies, 6 runs (8 atoms, 224 k-points): from 8 s (bands at 189 k-points) to 26 s (bands at 1,211 k-points) on 16 vCPUs (AMD EPYC), summing to 83 s.", "BoltzTraP2, band interpolation and Boltzmann transport, 4 runs (8 atoms, 5 bands): from 4 s (81 irreducible k-points) to 10 s (1,211 irreducible k-points) on 4 vCPUs (AMD EPYC), summing to 27 s.", "Together these used 26 vCPU-minutes."]}}